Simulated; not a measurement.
{"compound": "C2F6Te2", "formula": "C2F6Te2", "g_per_mol": 393.2, "smiles": "FC(F)(F)[Te][Te]C(F)(F)F", "crystal": "The start is a measured structure (Dukat et al., 1996, Zeitschrift fuer Anorganische und Allgemeine Chemie 622 617; COD 1536581). As it's used here, it's in P2_1/c and is made of molecules, with 4 C2F6Te2 in a primitive cell.", "method": "Plane-wave PAW DFT in VASP 6.6.1, at 520 eV, without spin–orbit coupling. rev-vdW-DF2 relaxed the crystal, with its cell and in its starting symmetry unless a mode at Γ proved clearly unstable, and the free molecule. r²SCAN-D4, r²SCAN+rVV10 and, in all but the dearest crystals, PBE0-D4 are single points on those structures. The compound is taken to stay this crystal and to evaporate whole: melting, other crystal forms, the loss of a ligand and decomposition weren't calculated, so a value doesn't show that it can be sublimed. Each molecule is in a cube that keeps it over 9 Å from its images, with a dipole correction. The crystal's k-mesh is 3×2×2 for its energies, in a primitive cell of 6.9×10.0×11.3 Å. PBE0's exact exchange is cut off at 7 Å in both phases. No larger or smaller molecule was tried in the vapour. Every method shares rev-vdW-DF2's harmonic vibrations. The crystal has no thermal expansion or disorder, which overstates the entropy of sublimation and the pressure. The gas is ideal, with one conformer and any mirror image. Above its melting point the real pressure is the liquid's, which is lower. The vibrations come from finite differences, of 0.007 Å in the gas and 0.007 Å in the crystal, in a cell of 80 atoms at one k-point, with Phonopy and no dipole–dipole correction. Imaginary modes count as real, and none as under 8 cm⁻¹. By our own approximation, each group that can turn has a weak further spring, so that its entropy tends to a free rotor's and doesn't grow without limit.", "known_errors": ["In a check against measurements, rev-vdW-DF2 met our marks for enthalpies and temperatures, but missed our mark for changes between like compounds. They're mostly halides, carbonyls, cyclopentadienyls and β-diketonates, with no amide or alkoxide. Some vibrations, single points and gases' shapes were redone after its first scores.", "On 69 measured crystals the enthalpy's mean error was 13% in rev-vdW-DF2, 13% in r²SCAN-D4, 19% in r²SCAN+rVV10 and 11% in PBE0-D4, with biases of +8%, +3%, +17% and +3%. Part of that is the measurements', as two of one compound differ by 13% on average, in the 39 that have several. In rev-vdW-DF2 the change between 92 like pairs was off by 14 kJ/mol (81% of its mean size), with the right sign in 40 of the 53 changes of 10 kJ/mol or more.", "On 29, the kelvins at which a measured pressure is reached were off by 8%, 12%, 8% and 12%, in that order of methods, and the pressures by a mean 1.0, 1.6, 1.0 and 1.7 powers of ten. For the 16 metal-organics, hypothetical packings included, log10 of the calculated pressure over the measured one averaged +1.2, +1.9, +0.1 and +2.4, and 9 M(acac)3's entropies of sublimation were 12 to 20% too high, which r²SCAN+rVV10's high enthalpies offset.", "Hypothetical packings were off by 24% in 25 enthalpies and 15% in 6 temperatures, in rev-vdW-DF2. The worst temperature, ZrBr4's, was off by -44%.", "A second DFT program, our DFT code, repeated 44 early crystals' static energies on the same structures. It differed by a mean 1.5% in r²SCAN+rVV10, but was always lower in rev-vdW-DF2: by 4 to 7% for compounds with carbon, and by up to 18% for halides.", "In small crystals, 680 eV (six tested) or finer grids (five) moved the static energies by 0.6% at most. Another 3 Å on the least vacuum and the mesh's least repeat (eleven) moved them by up to 0.3%, or 2% in SbI3. A larger cell for the vibrations moved six crystals' entropies by up to 1.6%, and their lowest optical modes by up to 7%, but in 39 whose first cell had forces of over 0.04 eV/Å it moved the entropy by up to 6%, and in 17 of those a low mode by 10 to 58%. ", "For a random 30 early molecules of over 35 atoms, a longer search of the gas's shapes, from another seed, gained at most 0.6 kJ/mol (0.3% of the static energy). "], "spin": {"net_unpaired_electrons": "0", "about": "No other spin of the crystal's own molecule was calculated."}, "sublimation": [{"change": "C2F6Te2, crystal → C2F6Te2, gas", "static_energy_kJ_per_mol": {"rev-vdW-DF2": 69.4, "r²SCAN-D4": 65.0, "r²SCAN+rVV10": 76.6, "PBE0-D4": 70.3, "range": "11.6 kJ/mol, 16% of their mean size"}, "enthalpy_at_298_K_kJ_per_mol": {"rev-vdW-DF2": 64.9, "r²SCAN-D4": 60.5, "r²SCAN+rVV10": 72.1, "PBE0-D4": 65.8, "range": "11.6 kJ/mol, 18% of their mean size"}, "entropy_at_298_K_and_1_bar_J_per_mol_K": 202, "zero_point_change_kJ_per_mol": -1.2}], "vapour_pressure_over_the_crystal": {"°C": [-75, -25, 25], "log10_Pa": {"r²SCAN-D4": [-0.5, 2.8, 5.0], "r²SCAN+rVV10": [-3.5, 0.4, 2.9], "PBE0-D4": [4.0]}, "K_at_which_it_is_133_Pa_(1_Torr)": {"rev-vdW-DF2": 253, "r²SCAN-D4": 236, "r²SCAN+rVV10": 280, "PBE0-D4": 256, "range": "44 K, 17% of their mean size"}}, "parts_of_the_first_static_energy_kJ_per_mol": {"parting_the_rigid_molecules_in_rev-vdW-DF2": 72.0, "their_relaxing_in_the_gas_in_rev-vdW-DF2": -2.6, "the_D4_term_of_r²SCAN-D4": 35.8, "the_D4_term_of_PBE0-D4": 71.4}, "in_rev-vdW-DF2": {"mean_bonds_Å": {"measured": {"Te–Te": 2.669, "Te–C": 2.181}, "relaxed_crystal": {"Te–Te": 2.705, "Te–C": 2.228}, "gas": {"Te–Te": 2.686, "Te–C": 2.217}}, "crystal": {"density_g_per_cm3": 3.457, "short_contacts_between_molecules_Å": {"Te···Te": 3.75, "F···F": 2.8, "Te···F": 3.52}, "lowest_optical_modes_at_Γ_cm-1": "23 25 26 30 31 32 33 34 35 38 39 40", "space_group": "P2_1/c", "hall_symbol": "-P 2ybc", "cell_Å_and_degrees": [6.858, 11.268, 9.96, 90.0, 101.046, 90.0], "fractional_sites": "Te 0.7544 0.1412 0.5357; Te 0.4978 0.0980 0.2985; F 0.8103 0.3759 0.3941; F 0.0674 0.3261 0.5515; F 0.0182 0.2407 0.3493; F 0.5972 0.9168 0.1043; F 0.7350 0.8715 0.3159; F 0.8661 0.0099 0.2067; C 0.9242 0.2823 0.4495; C 0.6905 0.9635 0.2260"}, "gas": {"C2F6Te2": {"search": "The learned potential OrbMol-v2 relaxed 16 shaken starts, with any groups turned, and no other isomer tried. DFT relaxed the shape that it has in the crystal's start, and the potential's lowest. They ended within 0.3 kJ/mol.", "dipole_D": 2.16, "symmetry_within_0.3_Å": {"symmetry_number": 2, "is_chiral": true}, "lowest_modes_cm-1": "20 21 34 60 65 188 222 223 224 233 256 259", "structure_Å": "Te -0.036 -0.895 1.188; Te -0.766 1.249 -0.256; F 2.649 0.480 1.281; F 2.749 -1.690 1.639; F 2.532 -0.905 -0.406; F -1.498 1.137 -3.092; F -1.904 -0.809 -2.147; F 0.142 -0.277 -2.701; C 2.154 -0.720 0.884; C -1.018 0.218 -2.203"}}}, "run_times": ["r²SCAN single point on a molecule, to choose its spin, in VASP (10 atoms): 60 s on 16 vCPUs (AMD EPYC).", "rev-vdW-DF2 relaxation of a crystal and its cell in VASP (40 atoms): 525 s on 16 vCPUs (AMD EPYC).", "rev-vdW-DF2 force constants of a crystal by finite differences in VASP (80 atoms): 3,268 s on 16 vCPUs (AMD EPYC).", "phonons and free energies from the force constants, in Phonopy (40 atoms): 3 s on 4 vCPUs (AMD EPYC).", "single points on a crystal, up to r²SCAN+rVV10, in VASP (40 atoms): 220 s on 16 vCPUs (Intel Xeon).", "single points on a crystal, up to PBE0, in VASP (40 atoms): 1,843 s on 16 vCPUs (Intel Xeon).", "rev-vdW-DF2 single point on a molecule in its crystal's shape, in VASP (10 atoms): 48 s on 16 vCPUs (Intel Xeon).", "a search of a molecule's shapes, with the learned potential OrbMol-v2 (10 atoms): 15 s on 8 vCPUs (AMD EPYC).", "rev-vdW-DF2 relaxation of a molecule in VASP, 2 runs (10 atoms): 391 to 400 s each on 16 vCPUs (AMD EPYC).", "rev-vdW-DF2 force constants of a molecule by finite differences in VASP (10 atoms): 974 s on 16 vCPUs (AMD EPYC).", "single points on a molecule, up to r²SCAN+rVV10, in VASP (10 atoms): 186 s on 16 vCPUs (AMD EPYC).", "single points on a molecule, up to PBE0, in VASP (10 atoms): 85 s on 16 vCPUs (Intel Xeon)."]}